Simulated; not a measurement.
{"formula": "KNaSmTaO5", "space_group": "P4/nmm", "property": "point defect", "of": {"defect": "Sm vacancy"}, "method": {"name": "r²SCAN supercell at one k-point, searched from several starting structures in PBEsol, corrected for its size, and set against HSE06's band edges", "program": "VASP 6.6.1, with our DFT code for the band edges and the permittivity, and pydefect 0.10.1 for the correction"}, "notes": ["Charges from +1 to −3 were calculated, in a supercell of 72 atoms whose images lie 11.4 Å apart. There, at one mean-value k-point, away from Γ, VASP relaxed 34 defect structures with PBEsol, and then, with r²SCAN, the best at each charge that the defect held. A relaxation stops, often at its first step in the second functional, once it is predicted to gain under 4 meV more in the first or 8 meV in the second, and that gain is counted. One that runs out of steps may have up to 50 meV left. The size correction (after Kumagai and Oba) uses a static permittivity of 12.2 to 12.8 by axis.", "The remaining notes are on the crystal's structure and ground state.", "Sm is calculated as trivalent, with its 4f electrons held in the core, so their moment and levels are left out. Its PAW file is pslibrary's, regenerated with an added f projector that was set by agreement with VASP.", "Sm's empty 4f level may really lie below the conduction band, and narrow the gap.", "The gap in r²SCAN is usually too narrow, unless a real 4f level lies inside it.", "The ground state's values with spin–orbit coupling are our DFT code's without it, plus the changes that VASP finds in r²SCAN, since our DFT code can't add it with our PAW files that hold 4f electrons in the core."], "caution": "Some of these results are doubtful; see the notes after them.", "values": {"stable_charges": null, "transition_levels": null, "formation_energy_with_fermi_level_at_valence_band_top_eV": null, "formation_energy_with_fermi_level_in_mid_gap_eV": null}, "structure": {"origin_choice": 2, "cell": {"a": 5.691, "c": 8.226}, "sites": [["K", "2a", 0.75, 0.25, 0], ["Na", "2c", 0.25, 0.25, 0.2411], ["Sm", "2b", 0.75, 0.25, 0.5], ["Ta", "2c", 0.25, 0.25, 0.7407], ["O", "2c", 0.25, 0.25, 0.9649], ["O", "8j", 0.0187, 0.0187, 0.6693]], "relaxed_in": "r²SCAN", "starting_structure": "a calculated one from the Materials Project"}, "ground_state": {"method": "r²SCAN", "program": "our DFT code", "energy_above_hull_meV_per_atom": 0, "magnetic_order_without_4f_moments": "none"}, "notes_on_the_results": {"notes": ["The band edges are HSE06's, by our DFT code, 5.1 eV apart. Aligned by the mean electrostatic potential, HSE06's valence-band top lies 0.71 eV below r²SCAN's, and its conduction-band bottom 0.31 eV above r²SCAN's, whose gap is 4.05 eV with the supercell's settings. These values leave out spin–orbit coupling, which hardly changes the ground state's gap. The 4f electrons of Sm are held in the core, so any band edge, level or trapping that they would bring is left out. Unless it is said below, a deep level stays put while those edges move, so its depth changes by that edge's shift.", "The defect's levels aren't settled, since at a charge of +1 the whole cell rearranged. Started from the same rearrangement, the perfect supercell gains nothing that matters in PBEsol, so the rearrangement is the defect's own, and reaches too far for this cell.", "The study goes on without counting those runs of the defect, so none of the numbers below is settled. As the Fermi level rises through the gap, the defect's charge goes from 0 to −1, then −2, then −3. (0/−1) isn't settled: at a charge of 0, its hole might trap itself in so polar a crystal, and no distortion that would trap it was calculated. (−1/−2) isn't settled: it comes out 0.70 eV above the valence-band top and 4.38 eV below the conduction-band bottom, but would move towards the trapped hole's level by as much as that one is too deep. The crossing (−1/−3) doesn't depend on that, and lies 1.41 eV above the valence-band top. (−2/−3) lies 2.12 eV above the valence-band top and 2.96 eV below the conduction-band bottom: its hole traps itself on a pair of O that were 2.58 Å apart. That comes from the closed shell's own orbital, counted from the band edge, which avoids the self-interaction that spreads such a carrier. This level moves with that edge, so HSE06's shift is no part of its depth. It isn't known whether the defect can turn positive.", "At a charge of −3, its 8 nearest O (at first 2.45 Å away) move about 0.25 Å outwards. At a charge of −1, its 8 nearest O (at first 2.45 Å away) move by up to 0.4 Å outwards and 0.2 Å inwards, and two O have formed a bond of 1.53 Å. At a charge of −2 the defect has the trapped hole. It is shared by two O, which close from 2.58 to 2.25 Å and hold 46% and 43% of its orbital.", "Formation energy, not settled: 2.67 eV with the Fermi level in mid-gap (7.33 eV or less at the valence-band top and −4.95 eV at the conduction-band bottom), under the conditions of growth that favour the defect most, with a chemical potential, counted from the element at 0 K, of −7.91 eV for Sm, in equilibrium with O₂ gas at 1000 K and 1 bar, solid K₃TaO₄ (structure by analogy), solid KTaO₃ from the Materials Project and solid Na₃TaO₄ (structure by analogy). Under the conditions that favour it least, it costs 5.95 eV more. Where the energy is below zero, the defect would form until it had moved the Fermi level.", "At a charge of −2 the defect can capture an electron from the conduction-band bottom, which frees 2.96 eV. Its luminescence isn't settled, since its levels aren't, so these numbers are only for information. The atoms then move, by 4.4 amu^½ Å in mass-weighted distance, and give 1.75 eV to phonons, so the emission peaks at 1.21 eV. Of that relaxation, 0.43 eV is the correction for the cell's size, mostly for the ions' polarisation beyond it. The motion and its forces are only those within the cell. By the forces that set off that motion, the phonons' mean energy is 49 meV, and so the Huang–Rhys factor is 36. That makes the band 0.69 eV wide at half its height in the cold, and 0.80 eV at 300 K. The two states' parabolas cross 0.21 eV up, which is the classical barrier to capture without light. Any error in HSE06's gap passes into these energies.", "At a charge of +1 at least one starting structure didn't settle, or rearranged the whole cell, and is left out. At a charge of −1 or above, the vacancy's holes can bond the anions around it in many ways. So further starting structures brought those anions together, or moved one towards the empty site. The most promising new structures, if any, were also relaxed in r²SCAN, and count where it finds them clearly lower. A still lower one isn't ruled out.", "These further numbers aren't settled. A state at a charge of +1 isn't counted, since the whole cell rearranged. A state at a charge of 0 isn't counted, since this method can't put a further, loosely held hole on the same footing as the trapped first one. If they are counted, then by r²SCAN's own states, at +1, 0, −1, −2 and −3, without the trapped one, (+1/0) lies 0.90 eV above the valence-band top, and (0/−1) lies 1.12 eV above the valence-band top."], "on_the_method": {"known_error": "This sort of defect wasn't checked systematically, but donors' levels deeper than 0.1 eV were 0.4 eV from measured ones on average, and anion vacancies' 0.6 eV; formation energies were 0.5 eV off for Schottky and Frenkel pairs, nearly all in halides, and a like calculation of neutral oxygen vacancies was 0.8 eV off."}}, "run_times": {"this_property": ["Our DFT code, r²SCAN single point (18 atoms, 36 k-points): 11 s on 4 vCPUs (Intel Xeon).", "Our DFT code, HSE06 single point (18 atoms, 32 k-points): 41 s on 16 vCPUs (Intel Xeon).", "Our DFT code, r²SCAN single point with band energies (18 atoms, 64 k-points, bands at 4 k-points): 17 s on 4 vCPUs (Intel Xeon).", "Our DFT code, r²SCAN DFPT Γ-point phonons, permittivity and Born charges with their ground state (18 atoms, 36 k-points): 3.5 min on 16 vCPUs (AMD EPYC).", "pydefect, finite-size charge corrections, 43 runs: 2 to 3 s each on 4 vCPUs (AMD EPYC), summing to 91 s.", "Its runs, timed or not, include those on the perfect crystal, and any on an element, but not those behind its hull of competing phases."]}}